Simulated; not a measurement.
{"formula": "La6IrSe5", "space_group": "C2/m", "property": "band gap", "method": {"name": "HSE06, without phonons or spin–orbit coupling", "program": "dft", "known_error": "In our tests HSE06 left no gap in two magnets that are measured to have one of about 1 eV or more."}, "notes": ["The calculation keeps the crystal's symmetry, so it could miss a gap that needs orbitals or charges to order, or atoms to pair."], "caution": "The crystal's structure or ground state is in some doubt; see the notes after the results.", "structure": {"cell": {"a": 7.49, "b": 12.913, "c": 7.448, "beta": 109.58}, "sites": [["La", "4i", 0.2371, 0, 0.757], ["La", "8j", 0.2377, 0.1585, 0.2388], ["Ir", "2a", 0, 0, 0], ["Se", "2d", 0, 0.5, 0.5], ["Se", "4g", 0, 0.3341, 0], ["Se", "4h", 0, 0.1743, 0.5]], "relaxed_in": "r²SCAN+rVV10", "starting_structure": "a calculated one from the Alexandria database"}, "values": {"band_gap_eV": 0.0}, "ground_state": {"method": "r²SCAN+rVV10", "program": "dft", "energy_above_hull_meV_per_atom": 0, "band_gap_eV": 0.0, "band_gap_with_spin_orbit_eV": 0.0, "magnetic_order": "ferromagnetic", "kind_of_order_is_decided_in_this_method": false}, "notes_on_the_results": {"notes": ["Neither spin has a gap at the Fermi level in HSE06.", "The remaining notes are on the crystal's structure and ground state.", "The magnetic order is undecided, since the lowest states are too close to rank with confidence. DFT often gives a metal weak moments that the real one lacks, so this one's may not be real."]}, "run_times": {"this_property": ["HSE06 single point with band energies (12 atoms, 60 k-points, bands at 14 k-points, spin-polarised): 2.0 min on 32 vCPUs (AMD EPYC).", "PBEsol+U single point (12 atoms, 8 k-points, spin-polarised): 12 s on 4 vCPUs (AMD EPYC).", "HSE06 single point (12 atoms, 60 k-points, spin-polarised): 99 s on 32 vCPUs (AMD EPYC).", "Together these used 2.0 vCPU-hours."]}}